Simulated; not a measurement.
{"series": "Added H atoms in amorphous Sn–Zn oxide (Sn:Zn = 2:1)", "what_changes": "the site", "about": "These values are gathered from the members' own records, and the series may have further members that aren't given here. A pair of members is compared in the methods that have both. The methods disagree on it if two put it in opposite orders, each by more than any stated margin, and it's otherwise too close to tell if one is within that margin. Signs are counted likewise. A percentage is null where the mean size is within the margin. Agreement between methods doesn't show that they're right.", "quantities": [{"quantity": "the level (+1/−1) from the conduction edge, in eV", "methods_and_checks": ["Plane-wave PAW DFT, in periodic amorphous cells of 52 to 72 metal atoms that a learned potential quenched and r²SCAN relaxed. r²SCAN found the structures, and the hybrids are single points there. DD-PBE0 has 1/ε∞ of exact exchange, and HISS is a double range-separated hybrid. \"HSE06, relaxed\" is no single point, but has each structure converged again in HSE06. At each charge DFT relaxed starting structures about the site, and for a full shell that stayed there a learned potential proposed more. The lowest form at the site was taken, which needn't be the lowest in the cell. Where hops were searched, it then settled, step by step, into any lower minimum that it reaches with its electrons kept, either over less than 0.2 eV or, if that minimum is no hop away, by a way no higher than its lowest hop. Values are for the settled form unless they say otherwise. H was searched throughout one sphere, of radius 3.5 Å about an O, so its forms lie at different places. At +1 it's a hydroxyl. At −1 it was searched as H⁻ on metal, and separately as a hydroxyl beside two electrons that metals trap within 4.2 Å of the H, and a level takes the lower of those in each method unless it says otherwise. That second search mostly began by drawing two metals together as the O between them made way, or by making room for a lone pair on any Sn, Sb or Ge. It had no learned potential, hops or settling, so how fast its form arises is unknown, and charge 0 wasn't started from it. A formation energy has the Fermi level at the conduction edge, counts O from ½O₂ and H from ½H₂ at rest, and has Kumagai and Oba's correction for a charge's images. A level (q/q′) is the Fermi level at which those charges tie. Levels are counted from the same method's conduction edge in the perfect cell, with its atoms at rest, so a negative one is in the gap and a positive one in the band. A site that has no such form, as one that traps nothing, has no value. A random sample of defects was repeated, across some tens of amorphous oxides of In or Sn with various other cations. From each method's conduction edge, 136 levels lay on average 0.53 eV higher in r²SCAN than in the RPA with G₀W₀'s edge, and 0.38 higher in HSE06 (20 and 14% of G₀W₀'s gap). DD-PBE0's and HISS's differed from the RPA's by 2 and 4% of it (root mean squares), though their gaps are 19 and 23% wider. None of those was a one-electron level, or that of a hydroxyl's own search. Shallow forms may ionise in a larger cell. Nothing that this method gives for defects in this film has been checked against measurements. Against six measured amorphous oxides with Sn or Mg, HSE06's gaps were on average 31% too narrow, and HISS's and DD-PBE0's 12 and 15% off (root mean squares). What follows is of the same method in oxides of In, Ga and Zn alone. We found no measured thermodynamic level or formation energy of this defect in an amorphous film, so those and their trends with composition are unchecked. r²SCAN and HSE06 make H a shallow donor in crystalline ZnO, In₂O₃ and β-Ga₂O₃, as H or muonium is observed to be, while DD-PBE0 and HISS put its (+1/−1) level 0.3 eV under β-Ga₂O₃'s conduction edge. In dense amorphous InGaZnO₄ each method makes the lowest H⁺ stabler than the lowest H⁻ up to the conduction edge, in all eight cells, and in HSE06 no neutral atom was stable at any of 58 sites, as measured carriers and muons imply. A hydroxyl beside two trapped electrons, which was searched after that check, is stabler than the cell's lowest H⁺ at the edge in one of them in DD-PBE0 and HISS, and in none in r²SCAN or HSE06. With no bar set, H⁻'s filled level there (at the 50 or so sites where it stood out from the valence band) was on average 27% shallower in HSE06 than a measured state that grows with H but may be OH's, and 3 to 6% deeper in HISS and DD-PBE0. Five of hydrogen's harmonic wavenumbers in crystalline ZnO and In₂O₃ were 5.3% from measured ones in r²SCAN (root mean square, with the stretches' anharmonicity taken out), which just misses our bar of 5%. HSE06's gap of amorphous InGaZnO₄ is 21% under measured ones, and DD-PBE0's and HISS's are 8 to 9% over."], "members": [{"member": "cell 1, site 100", "r²SCAN": 0.82}, {"member": "cell 1, site 106", "r²SCAN": 0.33}, {"member": "cell 2, site 127", "r²SCAN": 0.5}, {"member": "cell 2, site 141", "note": "Its trapped form is shallow in r²SCAN.", "r²SCAN": 0.65}, {"member": "cell 3, site 117", "note": "Its trapped form is shallow in r²SCAN.", "r²SCAN": 1.1}, {"member": "cell 3, site 63", "r²SCAN": 0.57}, {"member": "cell 4, site 80", "r²SCAN": 1.26}, {"member": "cell 4, site 99", "note": "Its trapped form is shallow in r²SCAN.", "r²SCAN": 1.15}, {"member": "cell 5, site 134", "note": "Its trapped form is shallow in r²SCAN.", "r²SCAN": 0.84}, {"member": "cell 5, site 150", "note": "Its trapped form is shallow in r²SCAN.", "r²SCAN": 1.26}, {"member": "cell 6, site 126", "r²SCAN": 1.0}, {"member": "cell 6, site 85", "note": "Its trapped form is shallow in r²SCAN."}]}, {"quantity": "the level (+1/−1) from the conduction edge once each charge has made the most downhill of its lowest few hops, if any, in eV", "methods_and_checks": ["Plane-wave PAW DFT, in periodic amorphous cells of 52 to 72 metal atoms that a learned potential quenched and r²SCAN relaxed. r²SCAN found the structures, and the hybrids are single points there. DD-PBE0 has 1/ε∞ of exact exchange, and HISS is a double range-separated hybrid. \"HSE06, relaxed\" is no single point, but has each structure converged again in HSE06. At each charge DFT relaxed starting structures about the site, and for a full shell that stayed there a learned potential proposed more. The lowest form at the site was taken, which needn't be the lowest in the cell. Where hops were searched, it then settled, step by step, into any lower minimum that it reaches with its electrons kept, either over less than 0.2 eV or, if that minimum is no hop away, by a way no higher than its lowest hop. Values are for the settled form unless they say otherwise. H was searched throughout one sphere, of radius 3.5 Å about an O, so its forms lie at different places. At +1 it's a hydroxyl. At −1 it was searched as H⁻ on metal, and separately as a hydroxyl beside two electrons that metals trap within 4.2 Å of the H, and a level takes the lower of those in each method unless it says otherwise. That second search mostly began by drawing two metals together as the O between them made way, or by making room for a lone pair on any Sn, Sb or Ge. It had no learned potential, hops or settling, so how fast its form arises is unknown, and charge 0 wasn't started from it. A formation energy has the Fermi level at the conduction edge, counts O from ½O₂ and H from ½H₂ at rest, and has Kumagai and Oba's correction for a charge's images. A level (q/q′) is the Fermi level at which those charges tie. Levels are counted from the same method's conduction edge in the perfect cell, with its atoms at rest, so a negative one is in the gap and a positive one in the band. A site that has no such form, as one that traps nothing, has no value. A random sample of defects was repeated, across some tens of amorphous oxides of In or Sn with various other cations. From each method's conduction edge, 136 levels lay on average 0.53 eV higher in r²SCAN than in the RPA with G₀W₀'s edge, and 0.38 higher in HSE06 (20 and 14% of G₀W₀'s gap). DD-PBE0's and HISS's differed from the RPA's by 2 and 4% of it (root mean squares), though their gaps are 19 and 23% wider. None of those was a one-electron level, or that of a hydroxyl's own search. Shallow forms may ionise in a larger cell. Nothing that this method gives for defects in this film has been checked against measurements. Against six measured amorphous oxides with Sn or Mg, HSE06's gaps were on average 31% too narrow, and HISS's and DD-PBE0's 12 and 15% off (root mean squares). What follows is of the same method in oxides of In, Ga and Zn alone. We found no measured thermodynamic level or formation energy of this defect in an amorphous film, so those and their trends with composition are unchecked. r²SCAN and HSE06 make H a shallow donor in crystalline ZnO, In₂O₃ and β-Ga₂O₃, as H or muonium is observed to be, while DD-PBE0 and HISS put its (+1/−1) level 0.3 eV under β-Ga₂O₃'s conduction edge. In dense amorphous InGaZnO₄ each method makes the lowest H⁺ stabler than the lowest H⁻ up to the conduction edge, in all eight cells, and in HSE06 no neutral atom was stable at any of 58 sites, as measured carriers and muons imply. A hydroxyl beside two trapped electrons, which was searched after that check, is stabler than the cell's lowest H⁺ at the edge in one of them in DD-PBE0 and HISS, and in none in r²SCAN or HSE06. With no bar set, H⁻'s filled level there (at the 50 or so sites where it stood out from the valence band) was on average 27% shallower in HSE06 than a measured state that grows with H but may be OH's, and 3 to 6% deeper in HISS and DD-PBE0. Five of hydrogen's harmonic wavenumbers in crystalline ZnO and In₂O₃ were 5.3% from measured ones in r²SCAN (root mean square, with the stretches' anharmonicity taken out), which just misses our bar of 5%. HSE06's gap of amorphous InGaZnO₄ is 21% under measured ones, and DD-PBE0's and HISS's are 8 to 9% over."], "members": [{"member": "cell 1, site 100", "r²SCAN": 1.0}, {"member": "cell 1, site 106", "r²SCAN": 0.61}, {"member": "cell 2, site 127", "r²SCAN": 0.5}, {"member": "cell 2, site 141", "note": "Its trapped form is shallow in r²SCAN.", "r²SCAN": 0.65}, {"member": "cell 3, site 117", "note": "Its trapped form is shallow in r²SCAN.", "r²SCAN": 1.1}, {"member": "cell 3, site 63", "r²SCAN": 0.57}, {"member": "cell 4, site 80", "r²SCAN": 1.26}, {"member": "cell 4, site 99", "note": "Its trapped form is shallow in r²SCAN.", "r²SCAN": 1.15}, {"member": "cell 5, site 134", "note": "Its trapped form is shallow in r²SCAN.", "r²SCAN": 0.96}, {"member": "cell 5, site 150", "note": "Its trapped form is shallow in r²SCAN.", "r²SCAN": 1.26}, {"member": "cell 6, site 126", "r²SCAN": 1.04}, {"member": "cell 6, site 85", "note": "Its trapped form is shallow in r²SCAN."}]}, {"quantity": "the formation energy at charge +1, in eV"}, {"quantity": "the formation energy at charge −1, in eV"}, {"quantity": "the level (+1/−1) from the conduction edge with H⁻ alone at −1, in eV", "methods_and_checks": ["Plane-wave PAW DFT, in periodic amorphous cells of 52 to 72 metal atoms that a learned potential quenched and r²SCAN relaxed. r²SCAN found the structures, and the hybrids are single points there. DD-PBE0 has 1/ε∞ of exact exchange, and HISS is a double range-separated hybrid. \"HSE06, relaxed\" is no single point, but has each structure converged again in HSE06. At each charge DFT relaxed starting structures about the site, and for a full shell that stayed there a learned potential proposed more. The lowest form at the site was taken, which needn't be the lowest in the cell. Where hops were searched, it then settled, step by step, into any lower minimum that it reaches with its electrons kept, either over less than 0.2 eV or, if that minimum is no hop away, by a way no higher than its lowest hop. Values are for the settled form unless they say otherwise. H was searched throughout one sphere, of radius 3.5 Å about an O, so its forms lie at different places. At +1 it's a hydroxyl. At −1 it was searched as H⁻ on metal, and separately as a hydroxyl beside two electrons that metals trap within 4.2 Å of the H, and a level takes the lower of those in each method unless it says otherwise. That second search mostly began by drawing two metals together as the O between them made way, or by making room for a lone pair on any Sn, Sb or Ge. It had no learned potential, hops or settling, so how fast its form arises is unknown, and charge 0 wasn't started from it. A formation energy has the Fermi level at the conduction edge, counts O from ½O₂ and H from ½H₂ at rest, and has Kumagai and Oba's correction for a charge's images. A level (q/q′) is the Fermi level at which those charges tie. Levels are counted from the same method's conduction edge in the perfect cell, with its atoms at rest, so a negative one is in the gap and a positive one in the band. A site that has no such form, as one that traps nothing, has no value. A random sample of defects was repeated, across some tens of amorphous oxides of In or Sn with various other cations. From each method's conduction edge, 136 levels lay on average 0.53 eV higher in r²SCAN than in the RPA with G₀W₀'s edge, and 0.38 higher in HSE06 (20 and 14% of G₀W₀'s gap). DD-PBE0's and HISS's differed from the RPA's by 2 and 4% of it (root mean squares), though their gaps are 19 and 23% wider. None of those was a one-electron level, or that of a hydroxyl's own search. Shallow forms may ionise in a larger cell. Nothing that this method gives for defects in this film has been checked against measurements. Against six measured amorphous oxides with Sn or Mg, HSE06's gaps were on average 31% too narrow, and HISS's and DD-PBE0's 12 and 15% off (root mean squares). What follows is of the same method in oxides of In, Ga and Zn alone. We found no measured thermodynamic level or formation energy of this defect in an amorphous film, so those and their trends with composition are unchecked. r²SCAN and HSE06 make H a shallow donor in crystalline ZnO, In₂O₃ and β-Ga₂O₃, as H or muonium is observed to be, while DD-PBE0 and HISS put its (+1/−1) level 0.3 eV under β-Ga₂O₃'s conduction edge. In dense amorphous InGaZnO₄ each method makes the lowest H⁺ stabler than the lowest H⁻ up to the conduction edge, in all eight cells, and in HSE06 no neutral atom was stable at any of 58 sites, as measured carriers and muons imply. A hydroxyl beside two trapped electrons, which was searched after that check, is stabler than the cell's lowest H⁺ at the edge in one of them in DD-PBE0 and HISS, and in none in r²SCAN or HSE06. With no bar set, H⁻'s filled level there (at the 50 or so sites where it stood out from the valence band) was on average 27% shallower in HSE06 than a measured state that grows with H but may be OH's, and 3 to 6% deeper in HISS and DD-PBE0. Five of hydrogen's harmonic wavenumbers in crystalline ZnO and In₂O₃ were 5.3% from measured ones in r²SCAN (root mean square, with the stretches' anharmonicity taken out), which just misses our bar of 5%. HSE06's gap of amorphous InGaZnO₄ is 21% under measured ones, and DD-PBE0's and HISS's are 8 to 9% over."], "members": [{"member": "cell 1, site 100", "r²SCAN": 1.22}, {"member": "cell 1, site 106", "r²SCAN": 1.53}, {"member": "cell 2, site 127", "r²SCAN": 1.25}, {"member": "cell 2, site 141", "r²SCAN": 1.19}, {"member": "cell 3, site 117", "r²SCAN": 1.75}, {"member": "cell 3, site 63", "r²SCAN": 1.14}, {"member": "cell 4, site 80", "r²SCAN": 1.47}, {"member": "cell 4, site 99", "r²SCAN": 1.56}, {"member": "cell 5, site 134", "r²SCAN": 1.23}, {"member": "cell 5, site 150", "r²SCAN": 1.42}, {"member": "cell 6, site 126", "r²SCAN": 1.41}, {"member": "cell 6, site 85", "r²SCAN": 1.3}]}, {"quantity": "the formation energy at charge −1 with H⁻ alone, in eV"}, {"quantity": "the energy at charge −1 of the hydroxyl beside trapped electrons, over H⁻'s, in eV", "methods_and_checks": ["Plane-wave PAW DFT, in periodic amorphous cells of 52 to 72 metal atoms that a learned potential quenched and r²SCAN relaxed. r²SCAN found the structures, and the hybrids are single points there. DD-PBE0 has 1/ε∞ of exact exchange, and HISS is a double range-separated hybrid. \"HSE06, relaxed\" is no single point, but has each structure converged again in HSE06. At each charge DFT relaxed starting structures about the site, and for a full shell that stayed there a learned potential proposed more. The lowest form at the site was taken, which needn't be the lowest in the cell. Where hops were searched, it then settled, step by step, into any lower minimum that it reaches with its electrons kept, either over less than 0.2 eV or, if that minimum is no hop away, by a way no higher than its lowest hop. Values are for the settled form unless they say otherwise. H was searched throughout one sphere, of radius 3.5 Å about an O, so its forms lie at different places. At +1 it's a hydroxyl. At −1 it was searched as H⁻ on metal, and separately as a hydroxyl beside two electrons that metals trap within 4.2 Å of the H, and a level takes the lower of those in each method unless it says otherwise. That second search mostly began by drawing two metals together as the O between them made way, or by making room for a lone pair on any Sn, Sb or Ge. It had no learned potential, hops or settling, so how fast its form arises is unknown, and charge 0 wasn't started from it. A formation energy has the Fermi level at the conduction edge, counts O from ½O₂ and H from ½H₂ at rest, and has Kumagai and Oba's correction for a charge's images. A level (q/q′) is the Fermi level at which those charges tie. Levels are counted from the same method's conduction edge in the perfect cell, with its atoms at rest, so a negative one is in the gap and a positive one in the band. A site that has no such form, as one that traps nothing, has no value. A random sample of defects was repeated, across some tens of amorphous oxides of In or Sn with various other cations. From each method's conduction edge, 136 levels lay on average 0.53 eV higher in r²SCAN than in the RPA with G₀W₀'s edge, and 0.38 higher in HSE06 (20 and 14% of G₀W₀'s gap). DD-PBE0's and HISS's differed from the RPA's by 2 and 4% of it (root mean squares), though their gaps are 19 and 23% wider. None of those was a one-electron level, or that of a hydroxyl's own search. Shallow forms may ionise in a larger cell. Nothing that this method gives for defects in this film has been checked against measurements. Against six measured amorphous oxides with Sn or Mg, HSE06's gaps were on average 31% too narrow, and HISS's and DD-PBE0's 12 and 15% off (root mean squares). What follows is of the same method in oxides of In, Ga and Zn alone. We found no measured thermodynamic level or formation energy of this defect in an amorphous film, so those and their trends with composition are unchecked. r²SCAN and HSE06 make H a shallow donor in crystalline ZnO, In₂O₃ and β-Ga₂O₃, as H or muonium is observed to be, while DD-PBE0 and HISS put its (+1/−1) level 0.3 eV under β-Ga₂O₃'s conduction edge. In dense amorphous InGaZnO₄ each method makes the lowest H⁺ stabler than the lowest H⁻ up to the conduction edge, in all eight cells, and in HSE06 no neutral atom was stable at any of 58 sites, as measured carriers and muons imply. A hydroxyl beside two trapped electrons, which was searched after that check, is stabler than the cell's lowest H⁺ at the edge in one of them in DD-PBE0 and HISS, and in none in r²SCAN or HSE06. With no bar set, H⁻'s filled level there (at the 50 or so sites where it stood out from the valence band) was on average 27% shallower in HSE06 than a measured state that grows with H but may be OH's, and 3 to 6% deeper in HISS and DD-PBE0. Five of hydrogen's harmonic wavenumbers in crystalline ZnO and In₂O₃ were 5.3% from measured ones in r²SCAN (root mean square, with the stretches' anharmonicity taken out), which just misses our bar of 5%. HSE06's gap of amorphous InGaZnO₄ is 21% under measured ones, and DD-PBE0's and HISS's are 8 to 9% over."], "members": [{"member": "cell 1, site 100", "r²SCAN": -0.8}, {"member": "cell 1, site 106", "r²SCAN": -2.39}, {"member": "cell 2, site 127", "r²SCAN": -1.49}, {"member": "cell 2, site 141", "note": "Its trapped form is shallow in r²SCAN.", "r²SCAN": -1.08}, {"member": "cell 3, site 117", "note": "Its trapped form is shallow in r²SCAN.", "r²SCAN": -1.3}, {"member": "cell 3, site 63", "r²SCAN": -1.14}, {"member": "cell 4, site 80", "r²SCAN": -0.41}, {"member": "cell 4, site 99", "note": "Its trapped form is shallow in r²SCAN.", "r²SCAN": -0.83}, {"member": "cell 5, site 134", "note": "Its trapped form is shallow in r²SCAN.", "r²SCAN": -0.79}, {"member": "cell 5, site 150", "note": "Its trapped form is shallow in r²SCAN.", "r²SCAN": -0.3}, {"member": "cell 6, site 126", "r²SCAN": -0.83}, {"member": "cell 6, site 85", "note": "Its trapped form is shallow in r²SCAN.", "r²SCAN": -0.43}]}, {"quantity": "the barrier of the lowest hop found at charge +1 (the proton moves to another O), in eV", "methods_and_checks": ["Plane-wave PAW DFT, in periodic amorphous cells of 52 to 72 metal atoms that a learned potential quenched and r²SCAN relaxed. r²SCAN found the structures, and the hybrids are single points there. DD-PBE0 has 1/ε∞ of exact exchange, and HISS is a double range-separated hybrid. \"HSE06, relaxed\" is no single point, but has each structure converged again in HSE06. At each charge DFT relaxed starting structures about the site, and for a full shell that stayed there a learned potential proposed more. The lowest form at the site was taken, which needn't be the lowest in the cell. Where hops were searched, it then settled, step by step, into any lower minimum that it reaches with its electrons kept, either over less than 0.2 eV or, if that minimum is no hop away, by a way no higher than its lowest hop. Values are for the settled form unless they say otherwise. H was searched throughout one sphere, of radius 3.5 Å about an O, so its forms lie at different places. At +1 it's a hydroxyl. At −1 it was searched as H⁻ on metal, and separately as a hydroxyl beside two electrons that metals trap within 4.2 Å of the H, and a level takes the lower of those in each method unless it says otherwise. That second search mostly began by drawing two metals together as the O between them made way, or by making room for a lone pair on any Sn, Sb or Ge. It had no learned potential, hops or settling, so how fast its form arises is unknown, and charge 0 wasn't started from it. A hop moves an O or H by over 1.5 Å to another site, or changes what an H is bonded to. It keeps any trapped electrons at every minimum and saddle on its way, and in r²SCAN has a barrier back of at least 0.15 eV. Its barrier is r²SCAN's highest saddle over the start, with no zero-point energy or correction for images. Where it has several, those within 0.1 eV of that one were tested too, and some lower ones, as where its prefactor is large. Its rate adds the waiting time over any of them that lengthens the wait by a quarter or more in some method. An untested one may still be the slowest. A rate is along that one way, and counts no time in any minimum but the start. A hop's end may fall further. A single hop may be undone, so these aren't the activation energies of diffusion. A hop is a site's lowest of its sort in r²SCAN, even where the defect would sooner ionise. A site has no value where none of that sort was converged, and may have none where its search suggests a lower one, so those that have one needn't be typical. Nor has it one in a method in which the hop is shallow, with a filled level at its start or a counted saddle over the conduction edge or within 0.3 eV of it. A random sample of defects was repeated, across some tens of amorphous oxides of In or Sn with various other cations. Against the RPA at the same structures, 227 barriers differed by 14% of their mean in r²SCAN, 8% in HSE06, 7% in DD-PBE0 and 18% in HISS (root mean squares). On average r²SCAN's were 7% lower, and HISS's 7% higher. The following tests are of the same methods in amorphous In–Ga–Zn oxides, and not in this film. Converged again in cells eight times as large, in r²SCAN at the lower cutoff, 61 barriers moved by 0.10 eV (root mean square; 12% of their mean), and most where the defect rearranges the film widely. Nine more had saddles whose filled level lay over r²SCAN's conduction edge or within 0.3 eV of it, and at least four of those ionised. Even with their electrons kept at the defect, the nine fell by 25% on average (17% in HSE06 at those structures), and two by over 75%. Nothing that this method gives for defects in this film has been checked against measurements. Against six measured amorphous oxides with Sn or Mg, HSE06's gaps were on average 31% too narrow, and HISS's and DD-PBE0's 12 and 15% off (root mean squares). What follows is of the same method in oxides of In, Ga and Zn alone. We found no measurement of single hops in a film, or of H⁻'s, so only H⁺'s long-range diffusion was tested. For H⁺ in crystalline In₂O₃, HSE06's diffusivity at 450 °C was 6 times the measured one, within our bar of 30 times, but its activation energy was 44% (0.21 eV) too high, which misses our bar of 25%. In amorphous InGaZnO₄, HSE06's diffusivity (a geometric mean of eight cells) was off from four measured ones by a factor of 12 (from the logarithms' root mean square), within the bar of 30, being about 12 times too low at 100 °C and 19 times too high at 400. Its activation energy was 54% (0.44 eV) over the slope through those four, which misses the bar of 25%, and the other methods' were 46 to 68% over. The search was widened after the first comparison, in which HSE06 had a factor of 14 and 61%. The four are from one study, by way of a later paper's figure, of films rich in H whose ratio we took to be 1:1:1, and don't lie on one line: deuterium's slope up to 200 °C is 0.89 eV, and H's from 300 °C is 1.29. In crystalline ZnO, where we set no bar as measured slopes disagree, HSE06's diffusivity at 300 °C was about 85 times two measured ones, which traps may lower. Models of films' anneals and transistors' drift that were built on like calculations have missed their tests against measurements."], "members": [{"member": "cell 1, site 100", "note": "Its own metals are SnZn2.", "r²SCAN": 0.64}, {"member": "cell 1, site 106", "note": "Its own metals are Sn2Zn.", "r²SCAN": 0.7}, {"member": "cell 2, site 141", "note": "Its own metals are Zn3.", "r²SCAN": 0.4}, {"member": "cell 3, site 117", "note": "Its own metals are SnZn.", "r²SCAN": 0.62}, {"member": "cell 3, site 63", "note": "Its own metals are SnZn.", "r²SCAN": 0.83}, {"member": "cell 4, site 80", "note": "Its own metals are SnZn2.", "r²SCAN": 0.52}, {"member": "cell 4, site 99", "note": "Its own metals are Sn2.", "r²SCAN": 0.72}, {"member": "cell 5, site 134", "note": "Its own metals are Sn2Zn.", "r²SCAN": 0.43}, {"member": "cell 5, site 150", "note": "Its own metals are Sn2."}, {"member": "cell 6, site 126", "note": "Its own metals are Sn2.", "r²SCAN": 0.45}, {"member": "cell 6, site 85", "note": "Its own metals are Sn2.", "r²SCAN": 0.52}]}, {"quantity": "the barrier of the lowest hop found at charge −1 (H moves among the metals), in eV", "methods_and_checks": ["Plane-wave PAW DFT, in periodic amorphous cells of 52 to 72 metal atoms that a learned potential quenched and r²SCAN relaxed. r²SCAN found the structures, and the hybrids are single points there. DD-PBE0 has 1/ε∞ of exact exchange, and HISS is a double range-separated hybrid. \"HSE06, relaxed\" is no single point, but has each structure converged again in HSE06. At each charge DFT relaxed starting structures about the site, and for a full shell that stayed there a learned potential proposed more. The lowest form at the site was taken, which needn't be the lowest in the cell. Where hops were searched, it then settled, step by step, into any lower minimum that it reaches with its electrons kept, either over less than 0.2 eV or, if that minimum is no hop away, by a way no higher than its lowest hop. Values are for the settled form unless they say otherwise. H was searched throughout one sphere, of radius 3.5 Å about an O, so its forms lie at different places. At +1 it's a hydroxyl. At −1 it was searched as H⁻ on metal, and separately as a hydroxyl beside two electrons that metals trap within 4.2 Å of the H, and a level takes the lower of those in each method unless it says otherwise. That second search mostly began by drawing two metals together as the O between them made way, or by making room for a lone pair on any Sn, Sb or Ge. It had no learned potential, hops or settling, so how fast its form arises is unknown, and charge 0 wasn't started from it. A hop moves an O or H by over 1.5 Å to another site, or changes what an H is bonded to. It keeps any trapped electrons at every minimum and saddle on its way, and in r²SCAN has a barrier back of at least 0.15 eV. Its barrier is r²SCAN's highest saddle over the start, with no zero-point energy or correction for images. Where it has several, those within 0.1 eV of that one were tested too, and some lower ones, as where its prefactor is large. Its rate adds the waiting time over any of them that lengthens the wait by a quarter or more in some method. An untested one may still be the slowest. A rate is along that one way, and counts no time in any minimum but the start. A hop's end may fall further. A single hop may be undone, so these aren't the activation energies of diffusion. A hop is a site's lowest of its sort in r²SCAN, even where the defect would sooner ionise. A site has no value where none of that sort was converged, and may have none where its search suggests a lower one, so those that have one needn't be typical. Nor has it one in a method in which the hop is shallow, with a filled level at its start or a counted saddle over the conduction edge or within 0.3 eV of it. A random sample of defects was repeated, across some tens of amorphous oxides of In or Sn with various other cations. Against the RPA at the same structures, 227 barriers differed by 14% of their mean in r²SCAN, 8% in HSE06, 7% in DD-PBE0 and 18% in HISS (root mean squares). On average r²SCAN's were 7% lower, and HISS's 7% higher. The following tests are of the same methods in amorphous In–Ga–Zn oxides, and not in this film. Converged again in cells eight times as large, in r²SCAN at the lower cutoff, 61 barriers moved by 0.10 eV (root mean square; 12% of their mean), and most where the defect rearranges the film widely. Nine more had saddles whose filled level lay over r²SCAN's conduction edge or within 0.3 eV of it, and at least four of those ionised. Even with their electrons kept at the defect, the nine fell by 25% on average (17% in HSE06 at those structures), and two by over 75%. Nothing that this method gives for defects in this film has been checked against measurements. Against six measured amorphous oxides with Sn or Mg, HSE06's gaps were on average 31% too narrow, and HISS's and DD-PBE0's 12 and 15% off (root mean squares). What follows is of the same method in oxides of In, Ga and Zn alone. We found no measurement of single hops in a film, or of H⁻'s, so only H⁺'s long-range diffusion was tested. For H⁺ in crystalline In₂O₃, HSE06's diffusivity at 450 °C was 6 times the measured one, within our bar of 30 times, but its activation energy was 44% (0.21 eV) too high, which misses our bar of 25%. In amorphous InGaZnO₄, HSE06's diffusivity (a geometric mean of eight cells) was off from four measured ones by a factor of 12 (from the logarithms' root mean square), within the bar of 30, being about 12 times too low at 100 °C and 19 times too high at 400. Its activation energy was 54% (0.44 eV) over the slope through those four, which misses the bar of 25%, and the other methods' were 46 to 68% over. The search was widened after the first comparison, in which HSE06 had a factor of 14 and 61%. The four are from one study, by way of a later paper's figure, of films rich in H whose ratio we took to be 1:1:1, and don't lie on one line: deuterium's slope up to 200 °C is 0.89 eV, and H's from 300 °C is 1.29. In crystalline ZnO, where we set no bar as measured slopes disagree, HSE06's diffusivity at 300 °C was about 85 times two measured ones, which traps may lower. Models of films' anneals and transistors' drift that were built on like calculations have missed their tests against measurements."], "members": [{"member": "cell 1, site 100", "note": "Its own metals are SnZn. In r²SCAN it would probably ionise first."}, {"member": "cell 1, site 106", "note": "Its own metals are SnZn.", "r²SCAN": 0.34}, {"member": "cell 2, site 127", "note": "Its own metals are Sn. In r²SCAN it would probably ionise first.", "r²SCAN": 0.81}, {"member": "cell 2, site 141", "note": "Its own metals are Sn."}, {"member": "cell 3, site 117", "note": "Its own metals are SnZn.", "r²SCAN": 0.38}, {"member": "cell 4, site 80", "note": "Its own metals are SnZn. In r²SCAN it would probably ionise first.", "r²SCAN": 1.26}, {"member": "cell 4, site 99", "note": "Its own metals are Zn2. In r²SCAN it would probably ionise first."}, {"member": "cell 5, site 134", "note": "Its own metals are Sn. In r²SCAN it would probably ionise first.", "r²SCAN": 0.89}, {"member": "cell 6, site 126", "note": "Its own metals are Sn. In r²SCAN it would probably ionise first.", "r²SCAN": 0.83}, {"member": "cell 6, site 85", "note": "Its own metals are Sn. Its H ends on the same metals.", "r²SCAN": 0.37}]}, {"quantity": "the barrier of the lowest hop found at charge −1 (from H on metal to a hydroxyl), in eV", "methods_and_checks": ["Plane-wave PAW DFT, in periodic amorphous cells of 52 to 72 metal atoms that a learned potential quenched and r²SCAN relaxed. r²SCAN found the structures, and the hybrids are single points there. DD-PBE0 has 1/ε∞ of exact exchange, and HISS is a double range-separated hybrid. \"HSE06, relaxed\" is no single point, but has each structure converged again in HSE06. At each charge DFT relaxed starting structures about the site, and for a full shell that stayed there a learned potential proposed more. The lowest form at the site was taken, which needn't be the lowest in the cell. Where hops were searched, it then settled, step by step, into any lower minimum that it reaches with its electrons kept, either over less than 0.2 eV or, if that minimum is no hop away, by a way no higher than its lowest hop. Values are for the settled form unless they say otherwise. H was searched throughout one sphere, of radius 3.5 Å about an O, so its forms lie at different places. At +1 it's a hydroxyl. At −1 it was searched as H⁻ on metal, and separately as a hydroxyl beside two electrons that metals trap within 4.2 Å of the H, and a level takes the lower of those in each method unless it says otherwise. That second search mostly began by drawing two metals together as the O between them made way, or by making room for a lone pair on any Sn, Sb or Ge. It had no learned potential, hops or settling, so how fast its form arises is unknown, and charge 0 wasn't started from it. A hop moves an O or H by over 1.5 Å to another site, or changes what an H is bonded to. It keeps any trapped electrons at every minimum and saddle on its way, and in r²SCAN has a barrier back of at least 0.15 eV. Its barrier is r²SCAN's highest saddle over the start, with no zero-point energy or correction for images. Where it has several, those within 0.1 eV of that one were tested too, and some lower ones, as where its prefactor is large. Its rate adds the waiting time over any of them that lengthens the wait by a quarter or more in some method. An untested one may still be the slowest. A rate is along that one way, and counts no time in any minimum but the start. A hop's end may fall further. A single hop may be undone, so these aren't the activation energies of diffusion. A hop is a site's lowest of its sort in r²SCAN, even where the defect would sooner ionise. A site has no value where none of that sort was converged, and may have none where its search suggests a lower one, so those that have one needn't be typical. Nor has it one in a method in which the hop is shallow, with a filled level at its start or a counted saddle over the conduction edge or within 0.3 eV of it. A random sample of defects was repeated, across some tens of amorphous oxides of In or Sn with various other cations. Against the RPA at the same structures, 227 barriers differed by 14% of their mean in r²SCAN, 8% in HSE06, 7% in DD-PBE0 and 18% in HISS (root mean squares). On average r²SCAN's were 7% lower, and HISS's 7% higher. The following tests are of the same methods in amorphous In–Ga–Zn oxides, and not in this film. Converged again in cells eight times as large, in r²SCAN at the lower cutoff, 61 barriers moved by 0.10 eV (root mean square; 12% of their mean), and most where the defect rearranges the film widely. Nine more had saddles whose filled level lay over r²SCAN's conduction edge or within 0.3 eV of it, and at least four of those ionised. Even with their electrons kept at the defect, the nine fell by 25% on average (17% in HSE06 at those structures), and two by over 75%. Nothing that this method gives for defects in this film has been checked against measurements. Against six measured amorphous oxides with Sn or Mg, HSE06's gaps were on average 31% too narrow, and HISS's and DD-PBE0's 12 and 15% off (root mean squares). What follows is of the same method in oxides of In, Ga and Zn alone. We found no measurement of single hops in a film, or of H⁻'s, so only H⁺'s long-range diffusion was tested. For H⁺ in crystalline In₂O₃, HSE06's diffusivity at 450 °C was 6 times the measured one, within our bar of 30 times, but its activation energy was 44% (0.21 eV) too high, which misses our bar of 25%. In amorphous InGaZnO₄, HSE06's diffusivity (a geometric mean of eight cells) was off from four measured ones by a factor of 12 (from the logarithms' root mean square), within the bar of 30, being about 12 times too low at 100 °C and 19 times too high at 400. Its activation energy was 54% (0.44 eV) over the slope through those four, which misses the bar of 25%, and the other methods' were 46 to 68% over. The search was widened after the first comparison, in which HSE06 had a factor of 14 and 61%. The four are from one study, by way of a later paper's figure, of films rich in H whose ratio we took to be 1:1:1, and don't lie on one line: deuterium's slope up to 200 °C is 0.89 eV, and H's from 300 °C is 1.29. In crystalline ZnO, where we set no bar as measured slopes disagree, HSE06's diffusivity at 300 °C was about 85 times two measured ones, which traps may lower. Models of films' anneals and transistors' drift that were built on like calculations have missed their tests against measurements."], "members": [{"member": "cell 3, site 63", "note": "Its own metals are Sn2. In r²SCAN it would probably ionise first."}, {"member": "cell 5, site 150", "note": "Its own metals are Sn. In r²SCAN it would probably ionise first."}, {"member": "cell 6, site 85", "note": "Its own metals are Sn.", "r²SCAN": 0.28}], "agreement": {"margin": 0.05, "all methods": {"on_each_member's_sign": {"agree": 3, "disagree": 0}, "on_each_pair's_order": {"agree": 3, "disagree": 0}}}}]}